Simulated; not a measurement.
{"formula": "YPd5Ga", "space_group": "P4/mmm", "property": "optical response and colour of a metal", "method": {"name": "r²SCAN", "program": "dft", "known_error": "In our tests on 21 metals, its reflectance near 633 nm missed the measured one by 4 percentage points in the median, but by 19 to 28 in copper, TiN and AuAl₂, and in an earlier test by 38 in VN."}, "notes": ["The spectrum is that of independent particles, without local fields or spin–orbit coupling. The free electrons' damping isn't calculated, but taken as 0.1 eV. The transitions between bands are smeared by 0.1 eV, and their lifetimes, which would smooth peaks and dips, are left out.", "A reflectance is a flat surface's at normal incidence, and the colour is that of its mirror reflection in daylight. They and ε are means over polarisations. The film is free-standing and has that mean ε, and the sunlight is AM1.5G. The sphere is far smaller than the wavelength, and a value for a range is a mean over photon energy.", "The lowest plasmon is taken as the first energy at which ε₁ rises through zero with an ε₂ under 2, or under 5 if that zero is sharp. The strongest peak of energy loss can lie far higher. Over 8 eV ε₁ often grazes zero, so the plasmon can be many eV wide, and another zero could have counted. Its energy hasn't been tested against measurement."], "structure": {"cell": {"a": 4.085, "c": 7.067}, "sites": [["Y", "1a", 0, 0, 0], ["Pd", "1c", 0.5, 0.5, 0], ["Pd", "4i", 0, 0.5, 0.292], ["Ga", "1d", 0.5, 0.5, 0.5]], "relaxed_in": "r²SCAN", "starting_structure": "a calculated one from the Alexandria database"}, "values": {"unscreened_plasma_energy_of_free_electrons_eV": 4.31, "polarisation_of_plasmon_and_onset": "none, as they are those of the mean ε", "lowest_plasmon_eV": 8.8, "interband_onset_eV": null, "reflectance_percent": {"450 nm": 53, "550 nm": 53, "633 nm": 51, "650 nm": 51}, "permittivity_at_633_nm": {"ε1": 9.4, "ε2": 23}, "interband_ε2": {"0.5 eV": 14, "0.75 eV": 28, "1 eV": 23, "1.25 eV": 13, "1.5 eV": 12, "2 eV": 22, "3 eV": 14, "5 eV": 7.0}, "colour_CIELAB": {"L*": 78, "a*": -1, "b*": -1, "C*": 2}, "sunlight_absorbed_by_an_opaque_piece_percent": 48, "daylight_through_a_10_nm_film_percent": 19, "width_of_hyperbolic_range_eV": 0.0, "absorption_of_a_small_sphere_in_water_um2_per_um3": {"400 to 700 nm": 13, "700 to 1350 nm": 6.3}, "mean_interband_ε2_from_800_to_2500_nm": 19}, "ground_state": {"method": "r²SCAN", "program": "dft", "energy_above_hull_meV_per_atom": 50, "magnetic_order": "none"}, "notes_on_the_results": {"notes": ["The mean ε₁ first rises through zero at 1.25 eV, but with an ε₂ of 14 that is too damped to count as a plasmon. The lowest zero that is sharp, or has little loss, is the plasmon at 8.80 eV.", "Up to 8 eV, the mean ε₂ of the transitions between bands has local peaks of 28 at 0.8 eV and 23 at 2.2 eV. It is already over 1 at 0.3 eV, the lowest energy that is looked at, so no onset is given. A clear window, in which it stays under 1 just above the plasmon, is looked for only where the plasmon lies under 5 eV.", "At 633 nm, depending on the polarisation, it reflects 52% across c and 49% along c, a contrast of 3 points.", "Between 0.5 and 5 eV, a small sphere of it in water absorbs with its most prominent peak at 1.28 eV, where its cross-section for each volume is 8.1 μm² per μm³ and ε is −5.4 + 16i for the polarisation that absorbs most. By 5 eV that cross-section has risen further, to 71. The sphere's plasmon needs ε₁ near −3.5 and a small ε₂.", "From 2.36 eV to 2.82 eV, ε₁ is negative for one polarisation and positive for another, and that is the widest of several such stretches. But to count as hyperbolic it has to be larger in size than ε₂ in both, and no such range is 0.05 eV wide. Within that stretch it comes nearest at 2.60 eV, where ε is −2.5 + 19i across c and 3.1 + 22i along c."]}, "run_times": {"this_property": ["r²SCAN single point with independent-particle optics (7 atoms, 486 k-points, 124 bands, k·p interpolation between the k-points): 87 s on 4 vCPUs (AMD EPYC)."]}}